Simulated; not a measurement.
{"formula": "V7Sn", "space_group": "I4/mmm", "property": "surface energy and work function", "of": {"face": "(1 0 1)", "terminations": ["Sn, with V at 0.56 Å beneath it as cut", "V, with V at 0.46 Å, V at 0.91 Å and V at 1.47 Å beneath it as cut"]}, "method": {"name": "r²SCAN on a slab", "program": "dft"}, "notes": ["The cut breaks 42.1 V–V (2.55 to 3.05 Å) and 24.5 V–Sn (2.75 to 3.14 Å) bonds per nm², for the two new faces together.", "The slab's two sides differ, so its energy and stress are their means, and any pair of numbers is in the order of the terminations.", "The slab is bare and stoichiometric. A learned potential (PET-OMat) chose its cut and starting positions, from which r²SCAN relaxed it, with its middle held.", "The values leave out spin–orbit coupling.", "The remaining notes are on the crystal's structure and ground state.", "r²SCAN can give a metal moments that are too large, or that the real one lacks, and can choose the wrong order."], "caution": "Some of these results are doubtful; see the notes after them.", "values": {"mean_surface_energy_J_per_m2": null, "work_function_eV": null}, "structure": {"cell": {"a": 4.309, "c": 12.468}, "sites": [["V", "2a", 0, 0, 0], ["V", "4e", 0, 0, 0.248], ["V", "8g", 0, 0.5, 0.1378], ["Sn", "2b", 0, 0, 0.5]], "relaxed_in": "r²SCAN", "starting_structure": "a calculated one from the Alexandria database", "slab": {"atoms": 24, "thickness_A": 12.2, "surface_cell": {"a": 4.33, "b": 6.94, "gamma": 108.2}}}, "ground_state": {"method": "r²SCAN", "program": "dft", "energy_above_hull_meV_per_atom": 10, "magnetic_order": "ferrimagnetic", "kind_of_order_is_decided_in_this_method": false}, "notes_on_the_results": {"notes": ["The slab, or the cell that it's set against, may not have kept the crystal's state of spins and orbitals. So its figures are unreliable, and none is given as a value.", "The remaining notes are on the crystal's structure and ground state.", "The magnetic order is undecided, since most of the net moment is that of V spins, alone or in chains or layers, on which the other spins' couplings largely cancel, and no order was obtained that differs only in that these alternate.", "In its magnetic order, a distortion strains the crystal by up to 0.4%, which is averaged out in the structure that is given."], "on_the_method": {"known_error": "None applies, since it gives no value."}}, "run_times": {"this_property": ["The learned potential PET-OMat, first guess at the structure, which DFT may not use (8 atoms): 11 s on 4 vCPUs (AMD EPYC).", "The learned potential PET-OMat, screening and relaxations of candidate slabs, 3 runs (at most 96 atoms): from 28 s (1 face) to 2.4 min (14 faces) on 16 vCPUs, summing to 3.6 min.", "r²SCAN relaxation in a fixed cell, 4 runs (spin-polarised, cell with vacuum): from 94 s (16 atoms, 81 k-points, 5 steps) to 12 min (24 atoms, 81 k-points, 22 steps) on 16 vCPUs, summing to 22 min.", "r²SCAN single point, 8 runs (spin-polarised): from 47 s (8 atoms, 1,859 k-points) to 3.6 min (16 atoms, 896 k-points) on 16 vCPUs, summing to 14 min.", "Together these used 10 vCPU-hours.", "These runs were for 4 cuts of its faces together."]}}